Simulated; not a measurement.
{"material": "amorphous SiO₂/largely crystalline HfO₂ with an oxide layer of 75% Lu and 25% Rb", "family": "dipole layers between amorphous silica and largely crystalline hafnia", "design": {"dopant": "Rb", "codopant": "Lu", "share": 75}, "added_cations_1e14_per_cm2": {"Lu": 5.44, "Rb": 1.81}, "method": "Learned potentials made this structure. NEP89 quenched the two films, and PET-MAD relaxed them, and then, with every mass set to 25 u, melted the middle of the stack at 5000 K, held it at 3200 K for 4.5 ps, cooled it to 1400 K in 9 ps and then to 100 K, and relaxed it. r²SCAN at 500 eV (PAW, Γ point, dipole correction) then relaxed it for up to 12 steps, towards 0.12 eV/Å. Atoms tagged 0 stayed where the potentials put them, and those tagged 2 moved as one body. The undoped stacks' and crystalline oxides' values were calculated beforehand in the DFT code, with the same PAW files. A threshold shift is the vacuum step of a blank, which is the same stack with a layer of HfO₂, less this stack's.", "check_against_measurements": "This method missed its check: for six elements, differences between mean shifts were 0.32 V off, where 0.25 was allowed and predicting no change gives 0.44. That supports a large change's direction, and not its size. The other quantities are unchecked. No measured shift was compared for Lu. No measured shift was compared for Rb.", "limits": "There is no silicon channel, gate metal or fixed charge, and the layer was put at the interface by hand. The potentials have no explicit long-range electrostatics. PET-MAD's energies favour large dipoles more than r²SCAN's do, so it probably exaggerates differences between layers. The slab's free faces can set its gap. The melt's height is fixed by an assumed volume for each oxide, which the added thickness mostly repeats.", "note": "This is one small glass. Its step scatters from glass to glass by 0.6 to 1.2 V, depending on the layer, so only the mean of many is a prediction. A state's shares are as the DFT code divides it among the atoms, and another division would give other shares.", "zero_of_the_shifts": "The blank only adds HfO₂ to HfO₂, which should shift nothing, yet its vacuum step lies 0.26 ± 0.05 V from that of the stack with no layer, for an unknown cause. So the zero of these shifts is unsure by about that much, and those from the blank were mostly more negative than the measured ones.", "threshold_shift_of_all_cells_V": {"mean": -0.663, "standard_error": 0.092, "cells": 127, "mean_from_the_stack_with_no_layer": -0.401}, "r2SCAN": {"vacuum_step_hafnia_less_silica_eV": 0.519, "slab_gap_eV": 3.706, "highest_filled_state_shares": {"O": 0.95, "Si": 0.0, "Hf": 0.05, "Lu": 0.0, "Rb": 0.0}, "lowest_empty_state_shares": {"O": 0.69, "Si": 0.22, "Hf": 0.04, "Lu": 0.03, "Rb": 0.02}, "threshold_shift_V": -2.209, "largest_force_left_eV_per_angstrom": 0.103, "dopants": {"Lu": {"effective_coordination_number": 5.09, "oxygen_bond_angstrom": 2.178, "share_of_its_oxygens_on_Si": 0.28, "share_of_its_oxygens_on_Hf": 0.76}, "Rb": {"effective_coordination_number": 6.68, "oxygen_bond_angstrom": 3.009, "share_of_its_oxygens_on_Si": 0.38, "share_of_its_oxygens_on_Hf": 0.69}}, "Si_O_Si_bridges": 44, "oxygens_on_one_Si": 8, "O_O_bonds": 0}, "structure_from_the_learned_potentials": {"cell_angstrom": [10.5, 10.5, 29.0], "elements": "O O O O O O O O O Si O O Si Si O Si Si Si O O O O O O O Si O O O O O Si O O O O O O O O O O Si Si Si O Si O O O Si O O O Si Si O O Si Si Si O Si O Si Si O O Si O Si Si O Hf O O O O O O O Hf Hf O O O Hf Hf O Hf O O O Hf Hf O Hf O O O Hf O O O O O O Hf O O O O Hf O O Hf O Hf Hf O O O O Hf O Hf O O O O O Hf O Hf Hf O Hf Hf O Hf O Hf O O Lu O O O O Lu O Lu O Lu Lu O O Rb Lu Rb O O", "tags": "100100010010101110101101110110001101111000110010000000101110111110110000222121121221112121122211111112121211212221111122122112111222221221222122111111111111111111", "positions_angstrom": [[2.569, 2.81, 9.81], [7.977, 2.748, 6.822], [0.426, 9.484, 7.404], [8.197, 7.194, 18.727], [2.584, 2.646, 5.694], [4.185, 0.449, 6.156], [9.515, 9.741, 5.218], [1.656, 5.772, 9.825], [2.039, 4.202, 7.721], [7.746, 1.691, 8.018], [8.029, 2.248, 9.591], [6.371, 1.012, 7.561], [3.709, 0.354, 11.415], [0.568, 9.525, 5.778], [2.689, 2.443, 14.841], [5.289, 5.032, 9.644], [1.938, 5.702, 11.393], [9.56, 9.828, 8.192], [6.91, 8.808, 10.005], [1.297, 8.131, 5.281], [8.592, 6.036, 10.127], [5.029, 0.199, 10.434], [8.597, 4.931, 5.581], [8.539, 7.844, 11.966], [6.165, 7.272, 17.098], [1.838, 1.434, 9.389], [0.085, 3.268, 6.193], [8.631, 5.226, 12.742], [5.474, 6.073, 10.91], [8.351, 9.051, 7.437], [9.152, 0.88, 8.022], [5.559, 10.349, 6.814], [3.806, 1.926, 11.987], [0.395, 5.919, 11.915], [2.138, 6.81, 7.456], [7.979, 10.311, 11.803], [9.464, 9.335, 9.758], [6.021, 5.83, 14.979], [2.622, 4.319, 11.888], [9.245, 4.48, 8.164], [2.243, 1.184, 7.847], [7.773, 6.522, 7.532], [9.409, 5.296, 11.326], [0.195, 9.505, 14.775], [9.147, 3.828, 6.656], [1.614, 5.299, 5.398], [3.459, 3.195, 11.068], [8.038, 7.598, 5.195], [1.598, 0.23, 5.445], [6.657, 4.666, 8.791], [1.607, 3.85, 6.202], [4.051, 5.562, 8.714], [10.165, 6.702, 6.561], [6.602, 9.758, 5.674], [8.977, 0.553, 12.842], [1.216, 6.734, 6.121], [0.266, 1.663, 9.688], [5.594, 1.182, 15.52], [5.415, 9.307, 9.665], [2.69, 1.112, 6.278], [4.504, 7.233, 11.604], [2.503, 8.111, 17.966], [8.278, 8.998, 10.881], [2.413, 0.294, 10.397], [9.481, 2.35, 10.412], [8.066, 5.465, 8.712], [4.882, 3.699, 10.477], [3.612, 10.04, 12.77], [8.619, 6.443, 6.159], [5.19, 9.317, 8.046], [2.451, 5.576, 8.469], [8.099, 9.102, 5.825], [5.54, 3.938, 21.988], [4.07, 7.438, 23.375], [2.775, 2.191, 23.75], [0.94, 2.894, 17.448], [5.217, 9.188, 23.801], [2.084, 5.193, 17.903], [5.272, 0.626, 18.4], [8.07, 3.939, 21.798], [9.452, 4.302, 18.953], [6.657, 5.688, 22.278], [1.406, 2.191, 22.275], [1.211, 2.303, 20.155], [4.718, 5.962, 18.778], [4.162, 9.351, 15.993], [1.407, 9.19, 22.273], [5.209, 5.37, 16.93], [10.468, 2.188, 23.802], [0.859, 0.425, 19.511], [8.686, 6.598, 15.198], [2.776, 9.192, 23.748], [2.774, 5.694, 23.749], [4.07, 0.438, 23.378], [7.527, 0.296, 19.157], [4.226, 3.56, 16.838], [7.639, 4.022, 19.592], [2.312, 0.4, 18.217], [6.992, 2.174, 19.97], [6.85, 8.713, 14.865], [0.89, 4.024, 19.132], [2.82, 7.44, 21.79], [1.027, 9.038, 20.171], [5.215, 5.687, 23.8], [5.205, 7.569, 13.023], [8.025, 5.691, 23.754], [9.332, 9.523, 15.716], [2.222, 3.689, 16.219], [0.29, 3.94, 21.988], [7.597, 1.5, 17.204], [0.291, 7.44, 21.988], [10.469, 9.19, 23.801], [9.321, 7.439, 23.38], [9.435, 1.827, 11.946], [7.43, 9.511, 17.481], [5.05, 7.728, 15.17], [10.319, 7.499, 17.566], [7.382, 0.061, 15.693], [4.069, 3.937, 23.378], [8.07, 0.439, 21.796], [4.511, 8.525, 19.461], [8.027, 2.191, 23.755], [8.072, 7.438, 21.796], [8.476, 7.841, 16.819], [6.763, 5.672, 20.213], [6.658, 2.19, 22.28], [1.073, 5.883, 20.149], [1.436, 10.327, 15.296], [2.951, 6.822, 11.926], [2.82, 0.44, 21.792], [5.542, 0.44, 21.988], [9.323, 0.438, 23.379], [0.292, 0.439, 21.984], [1.406, 5.691, 22.274], [3.787, 9.668, 17.996], [5.217, 2.188, 23.805], [6.658, 9.189, 22.278], [5.684, 2.154, 17.274], [5.544, 7.438, 21.987], [9.32, 3.939, 23.382], [8.026, 9.192, 23.753], [6.239, 7.423, 19.233], [2.818, 3.94, 21.794], [10.468, 5.69, 23.803], [7.357, 6.914, 13.496], [9.854, 3.898, 10.693], [6.922, 9.18, 20.147], [0.702, 7.933, 14.671], [3.694, 6.412, 15.926], [1.622, 6.926, 16.55], [10.188, 10.086, 13.309], [10.354, 6.156, 14.043], [6.657, 4.034, 17.748], [10.054, 7.452, 19.767], [3.283, 0.482, 14.663], [1.042, 5.063, 15.286], [9.486, 0.274, 19.029], [6.226, 3.047, 13.219], [3.014, 6.902, 19.563], [9.071, 3.506, 16.082], [4.369, 8.293, 10.394], [8.191, 1.114, 14.142]]}, "structure_after_r2SCAN": {"cell_angstrom": [10.5, 10.5, 29.0], "elements": "O O O O O O O O O Si O O Si Si O Si Si Si O O O O O O O Si O O O O O Si O O O O O O O O O O Si Si Si O Si O O O Si O O O Si Si O O Si Si Si O Si O Si Si O O Si O Si Si O Hf O O O O O O O Hf Hf O O O Hf Hf O Hf O O O Hf Hf O Hf O O O Hf O O O O O O Hf O O O O Hf O O Hf O Hf Hf O O O O Hf O Hf O O O O O Hf O Hf Hf O Hf Hf O Hf O Hf O O Lu O O O O Lu O Lu O Lu Lu O O Rb Lu Rb O O", "tags": "100100010010101110101101110110001101111000110010000000101110111110110000222121121221112121122211111112121211212221111122122112111222221221222122111111111111111111", "positions_angstrom": [[2.592, 2.818, 9.79], [7.977, 2.748, 6.822], [0.426, 9.484, 7.404], [8.028, 7.423, 18.492], [2.584, 2.646, 5.694], [4.185, 0.449, 6.156], [9.515, 9.741, 5.218], [1.645, 5.76, 9.808], [2.039, 4.202, 7.721], [7.746, 1.691, 8.018], [8.017, 2.299, 9.548], [6.371, 1.012, 7.561], [3.679, 0.35, 11.395], [0.568, 9.525, 5.778], [2.62, 2.804, 14.569], [5.287, 5.036, 9.65], [1.909, 5.698, 11.379], [9.56, 9.828, 8.192], [6.901, 8.78, 10.024], [1.297, 8.131, 5.281], [8.568, 6.1, 10.1], [5.005, 0.175, 10.427], [8.597, 4.931, 5.581], [8.63, 7.921, 11.987], [5.925, 7.588, 16.911], [1.827, 1.463, 9.381], [0.085, 3.268, 6.193], [8.551, 5.319, 12.695], [5.443, 6.082, 10.914], [8.351, 9.051, 7.437], [9.152, 0.88, 8.022], [5.559, 10.349, 6.814], [3.792, 1.922, 11.978], [0.363, 5.959, 11.85], [2.138, 6.81, 7.456], [7.946, 10.393, 11.692], [9.474, 9.329, 9.743], [5.956, 5.99, 14.883], [2.611, 4.325, 11.861], [9.245, 4.48, 8.164], [2.243, 1.184, 7.847], [7.773, 6.522, 7.532], [9.366, 5.35, 11.314], [0.13, 9.878, 14.725], [9.147, 3.828, 6.656], [1.614, 5.299, 5.398], [3.457, 3.2, 11.063], [8.038, 7.598, 5.195], [1.598, 0.23, 5.445], [6.657, 4.666, 8.791], [1.607, 3.85, 6.202], [4.051, 5.562, 8.714], [10.165, 6.702, 6.561], [6.602, 9.758, 5.674], [8.868, 0.71, 12.742], [1.216, 6.734, 6.121], [0.26, 1.743, 9.641], [5.434, 1.48, 15.359], [5.41, 9.29, 9.665], [2.69, 1.112, 6.278], [4.452, 7.262, 11.557], [2.421, 8.404, 17.742], [8.291, 9.032, 10.877], [2.381, 0.313, 10.382], [9.473, 2.443, 10.351], [8.066, 5.465, 8.712], [4.886, 3.696, 10.476], [3.54, 10.056, 12.753], [8.619, 6.443, 6.159], [5.19, 9.317, 8.046], [2.451, 5.576, 8.469], [8.099, 9.102, 5.825], [5.371, 4.185, 21.759], [3.902, 7.685, 23.147], [2.606, 2.438, 23.522], [0.81, 3.218, 17.149], [5.048, 9.435, 23.572], [1.974, 5.479, 17.677], [5.172, 0.891, 18.225], [7.901, 4.186, 21.569], [9.329, 4.559, 18.745], [6.488, 5.935, 22.05], [1.237, 2.438, 22.047], [1.028, 2.561, 19.919], [4.567, 6.234, 18.598], [4.064, 9.676, 15.836], [1.238, 9.437, 22.044], [5.059, 5.614, 16.756], [10.299, 2.435, 23.573], [0.704, 0.664, 19.327], [8.618, 6.868, 15.084], [2.607, 9.44, 23.519], [2.605, 5.941, 23.52], [3.901, 0.685, 23.149], [7.378, 0.568, 18.995], [4.08, 3.819, 16.65], [7.516, 4.291, 19.391], [2.204, 0.694, 18.086], [6.83, 2.452, 19.746], [6.78, 8.936, 14.722], [0.766, 4.272, 18.878], [2.651, 7.687, 21.562], [0.877, 9.267, 19.945], [5.046, 5.934, 23.572], [5.159, 7.712, 12.92], [7.856, 5.938, 23.526], [9.245, 9.864, 15.625], [2.107, 4.036, 15.949], [0.121, 4.188, 21.76], [7.457, 1.784, 17.003], [0.122, 7.687, 21.759], [10.3, 9.437, 23.572], [9.152, 7.686, 23.152], [9.373, 1.965, 11.872], [7.283, 9.774, 17.315], [4.923, 8.048, 15.086], [10.213, 7.811, 17.417], [7.216, 0.324, 15.553], [3.9, 4.184, 23.15], [7.902, 0.687, 21.568], [4.364, 8.805, 19.313], [7.858, 2.438, 23.527], [7.903, 7.686, 21.568], [8.384, 8.15, 16.658], [6.62, 5.922, 19.994], [6.489, 2.437, 22.052], [0.914, 6.124, 19.912], [1.339, 10.775, 15.194], [2.91, 6.838, 11.893], [2.651, 0.687, 21.563], [5.373, 0.687, 21.76], [9.154, 0.685, 23.151], [0.123, 0.687, 21.756], [1.237, 5.938, 22.046], [3.67, 9.966, 17.859], [5.048, 2.436, 23.577], [6.489, 9.436, 22.049], [5.559, 2.447, 17.129], [5.375, 7.686, 21.759], [9.151, 4.186, 23.154], [7.857, 9.439, 23.525], [6.08, 7.682, 19.047], [2.649, 4.187, 21.565], [10.299, 5.937, 23.574], [7.223, 7.019, 13.461], [9.839, 3.989, 10.624], [6.792, 9.427, 19.935], [0.675, 8.326, 14.613], [3.569, 6.67, 15.68], [1.502, 7.208, 16.387], [10.121, 10.326, 13.222], [10.265, 6.634, 13.844], [6.516, 4.316, 17.559], [9.878, 7.681, 19.588], [3.226, 0.822, 14.506], [0.934, 5.427, 15.009], [9.338, 0.539, 18.824], [6.122, 3.369, 13.244], [2.859, 7.179, 19.362], [8.941, 3.831, 15.834], [4.32, 8.268, 10.302], [8.01, 1.309, 13.965]]}, "run_times": ["melt and quench of 2 cells with the learned potential PET-MAD, 64 runs (162 atoms): 2,003 to 5,338 s each on 4 vCPUs (AMD EPYC, Intel Xeon).", "r²SCAN relaxation, 128 runs (162 atoms): 145 to 901 s each on 16 vCPUs (AMD EPYC, Intel Xeon).", "HSE06 single point, 4 runs (162 atoms): 586 to 920 s each on 16 vCPUs (AMD EPYC, Intel Xeon)."]}